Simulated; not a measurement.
{"formula": "Ca6Ir2Au", "space_group": "Immm", "property": "relaxed structure and formation energy", "method": {"name": "r²SCAN", "program": "our DFT code", "known_error": "On alloys and other crystals with few anions or none in our tests, it missed measured formation enthalpies by 0.05 eV per atom and volumes by 1.5% on average. Its competing phases and elements may have used any of our builds. Put on one zero, their energies agreed within 0.13 meV per atom in nine of ten, but about one magnetic run in fifty ended in another state."}, "notes": ["A learned potential took the relaxation's first steps, and DFT finished it. No distortion of lower symmetry was looked for, except any that an order of spins or orbitals brings, so the crystal may be unstable against one.", "The values with spin–orbit coupling rest on a further run, with no atom moved and the spins started along c. All the others leave it out. In our tests on six compounds, our DFT code and VASP differed by 0.01 eV per atom on average in the coupling's effect on the formation energy.", "The hull is built from a list of measured and predicted phases of these elements, in the same method. Most of those were relaxed by a learned potential and then loosely by DFT, which in a few left the potential's cell as it was.", "In our tests the cohesive energies of 22 transition metals missed by 0.4 eV per atom on average, and a compound carries its elements' errors in proportion.", "The states at the Fermi level are averaged over about 0.1 eV.", "A label such as Ca1 counts that element's sites, in the structure's order.", "The formation energy is relative to fcc Ca, fcc Ir and fcc Au.", "Our list of phases has no other structure of this formula, so none was compared."], "caution": "Some of these results are doubtful; see the notes after them.", "structure": {"cell": {"a": 9.476, "b": 9.618, "c": 10.692}, "sites": [["Ca", "8l", 0, 0.1731, 0.158], ["Ca", "8m", 0.3022, 0, 0.2494], ["Ca", "8n", 0.3219, 0.282, 0], ["Ir", "4e", 0.198, 0, 0], ["Ir", "4i", 0, 0, 0.3802], ["Au", "2b", 0, 0.5, 0.5], ["Au", "2d", 0.5, 0, 0.5]], "relaxed_in": "r²SCAN", "before_relaxation": {"source": "a calculated one from the Alexandria database", "space_group": "Immm", "cell": {"a": 9.51, "b": 9.608, "c": 10.787}, "sites": [["Ca", "8l", 0, 0.1758, 0.1587], ["Ca", "8m", 0.3006, 0, 0.2481], ["Ca", "8n", 0.321, 0.2836, 0], ["Ir", "4e", 0.1934, 0, 0], ["Ir", "4i", 0, 0, 0.3783], ["Au", "2b", 0, 0.5, 0.5], ["Au", "2d", 0.5, 0, 0.5]]}}, "values": {"formation_energy_eV_per_atom": -0.427, "energy_above_hull_meV_per_atom": 48, "cohesive_energy_eV_per_atom": 3.78, "band_gap_eV": 0.0, "states_at_fermi_level_per_eV_per_atom": 0.42, "unenhanced_sommerfeld_coefficient_mJ_per_K2_per_mol_of_atoms": 0.98, "density_g_per_cm3": 5.6, "volume_Å3_per_atom": 27.07, "magnetic_order": "ferromagnetic", "kind_of_order_is_decided_in_this_method": true, "net_moment_μB_per_formula_unit": 0.3, "formation_energy_with_spin_orbit_eV_per_atom": -0.413, "band_gap_with_spin_orbit_eV": 0.0, "states_at_fermi_level_with_spin_orbit_per_eV_per_atom": 0.43, "dimensions_of_bonding": 3, "is_polar": false, "nearest_neighbours_Å": {"Ir–Ir": 2.56, "Ca–Ir": 2.84, "Ir–Au": 2.86, "Ca–Au": 3.19}, "neighbours": {"Ca1": "3 Ir (1 at 2.90 and 2 at 3.02 Å), 6 Ca at 3.33 to 3.64 Å and 1 Au at 3.57 Å", "Ca2": "2 Ir at 2.84 and 3.19 Å, 2 Au at 3.26 and 3.27 Å and 9 Ca at 3.45 to 3.81 Å", "Ca3": "3 Ir (1 at 2.95 and 2 at 2.98 Å), 2 Au at 3.19 and 3.70 Å and 7 Ca at 3.38 to 3.81 Å", "Ir1": "8 Ca (2 at 2.84, 2 at 2.95 and 4 at 3.02 Å) and 1 Au at 2.86 Å", "Ir2": "1 Ir at 2.56 Å and 8 Ca (2 at 2.90, 4 at 2.98 and 2 at 3.19 Å)", "Au1": "2 Ir at 2.86 Å (180° apart) and 8 Ca (4 at 3.19 and 4 at 3.26 Å)", "Au2": "12 Ca (4 at 3.27, 4 at 3.57 and 4 at 3.70 Å) [icosahedron]"}, "lowest_mixture_of_other_formulas": [{"formula": "Ca4IrAu", "space_group": "C2/c", "share_of_atoms": 0.667, "formation_energy_eV_per_atom": -0.527, "structure_is_from": "Alexandria"}, {"formula": "Ca5Ir2", "space_group": "C2/c", "share_of_atoms": 0.292, "formation_energy_eV_per_atom": -0.347, "structure_is_from": "Alexandria"}, {"formula": "CaIr2", "space_group": "P6_3/mmc", "share_of_atoms": 0.042, "formation_energy_eV_per_atom": -0.545, "structure_is_by_analogy": true}], "energy_above_that_mixture_meV_per_atom": 48}, "notes_on_the_results": {"notes": ["DFT often gives a metal weak moments that the real one lacks, so this one's may not be real."]}, "run_times": {"relaxation_and_ground_state": ["The learned potential PET-MAD, first guess at the structure, which DFT may not use (18 atoms): 14 s on 4 vCPUs (AMD EPYC).", "Our DFT code, r²SCAN single point, 2 runs (18 atoms): 11 s (4×4×4 k-mesh, light settings) and 47 s (3×3×3 k-mesh, spin-polarised) on 4 vCPUs.", "Our DFT code, r²SCAN single point, 9 runs: from 12 s (18 atoms, 72 k-points, spin-polarised, light settings) to 1.7 min (18 atoms, 192 k-points, spin-polarised) on 16 vCPUs, summing to 5.5 min.", "Our DFT code, r²SCAN relaxation (18 atoms, 96 k-points, spin-polarised, 5 steps): 35 s on 16 vCPUs (AMD EPYC).", "Our DFT code, r²SCAN single point with band energies (18 atoms, 192 k-points, bands at 95 k-points, spin-polarised): 47 s on 16 vCPUs (AMD EPYC).", "Our DFT code, r²SCAN single point with density of states (18 atoms, 45 k-points, 360-point k-mesh for the density of states, spin-polarised): 33 s on 16 vCPUs (AMD EPYC).", "Our DFT code, r²SCAN+SOC single point with density of states (18 atoms, 45 k-points, 360-point k-mesh for the density of states): 1.7 min on 16 vCPUs (AMD EPYC).", "Together these used 2.5 vCPU-hours."]}}